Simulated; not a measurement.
{"formula": "CdInPS", "space_group": "R3m", "property": "orbital make-up of the electronic states", "method": {"name": "r²SCAN+rVV10, with Löwdin's projections of the states", "program": "our DFT code", "known_error": "In our tests on 61 crystals, our DFT code and VASP agreed within 0.05 eV on a centre and 1 point on a share nine times in ten, but another choice of orbitals often changes a share by 10 to 60% of itself, and typically moves a centre by 0.1 eV, or by 0.3 for an early metal's d and 0.7 for a metal's p."}, "notes": ["Our DFT code projects the states on free atoms' orbitals, made orthogonal by Löwdin's method, and our own script averages over energy, so counts and shares are approximate.", "A shell's centre is the mean energy of the middle 80% of its filled states, over all its element's atoms, and its marks are the means around their 10% and 90% points. Its count includes its share of the bonds, so a formally empty shell has one too.", "In our tests against measurement (in arXiv:1505.05245 and arXiv:2007.11150), r²SCAN put the d states of Zn and Cd 1.6 to 3.2 eV too high.", "Energies are from the valence-band top, and states are counted down to −17 eV. A shell may have gaps between its marks, so its centre is a mean and needn't be a level. Weight in a distant band can pull a mark far out, and the centre too.", "The shares of the highest filled and the lowest empty state are means over any states that are degenerate with them. Those within 0.3 eV can differ, since a flatter band nearby can outweigh that state.", "These states are calculated without spin–orbit coupling, which would split In 5p.", "The remaining notes are on the crystal's structure and ground state.", "The gap in r²SCAN+rVV10 is typically 20 to 30% too narrow, by our tests."], "caution": "Some of these results are doubtful; see the notes after them.", "values": {"filled_shells": {"Cd 4d": {"electrons_per_atom": 10.0, "centre_eV": -8.11, "lower_mark_eV": -8.4, "upper_mark_eV": -7.7}, "In 5s": {"electrons_per_atom": 1.0, "centre_eV": -6.05, "lower_mark_eV": -11.1, "upper_mark_eV": -3.0}, "In 5p": {"electrons_per_atom": 1.7, "centre_eV": null, "lower_mark_eV": null, "upper_mark_eV": -1.1}, "P 3p": {"electrons_per_atom": 4.0, "centre_eV": -2.15, "lower_mark_eV": -5.4, "upper_mark_eV": -0.7}, "S 3p": {"electrons_per_atom": 5.1, "centre_eV": -2.73, "lower_mark_eV": -5.4, "upper_mark_eV": -1.2}}, "shares_within_0.3_eV_of_the_valence_band_top_percent": {"P 3p": 71, "S 3p": 14, "In 5p": 11, "Cd 4d": 1, "the rest": 3}, "shares_within_0.3_eV_of_the_conduction_band_bottom_percent": {"In 5s": 20, "P 3p": 5, "S 3p": 4, "In 5p": 2, "the rest": 68}, "shares_of_the_highest_filled_state_percent": {"P 3p": 73, "S 3p": 14, "In 5p": 9, "Cd 4d": 1, "the rest": 2}, "shares_of_the_lowest_empty_state_percent": {"In 5s": 24, "In 5p": 1, "the rest": 75}}, "structure": {"cell": {"a": 4.146, "c": 20.379}, "sites": [["Cd", "3a", 0, 0, 0], ["In", "3a", 0, 0, 0.4965], ["P", "3a", 0, 0, 0.1241], ["S", "3a", 0, 0, 0.6206]], "relaxed_in": "r²SCAN+rVV10", "starting_structure": "a calculated one, made by putting other elements into a structure from the Materials Project or the Crystallography Open Database and relaxing it with the learned potential PET-OMat"}, "ground_state": {"method": "r²SCAN+rVV10", "program": "our DFT code", "energy_above_hull_meV_per_atom": 12, "magnetic_order": "none"}, "notes_on_the_results": {"notes": ["Part of In 5p lies far down, among the s bands, which pull its lower mark down to −11.2 eV, and can pull its centre too, which comes out at −4.61 eV, so neither is given as a value.", "The rest of the states lies in shells that aren't named, such as most elements' outer s, or in no orbital, as between the atoms. At the conduction-band bottom it is so large that the named shells are a poor description. Most metals' empty p shells aren't projected on, so their neighbours' counts and shares take in part of that weight."]}, "run_times": {"this_property": ["Our DFT code, r²SCAN+rVV10 single point with density of states (4 atoms, 7×7×7 k-mesh, 16×16×16 k-mesh for the density of states): 9 s on 16 vCPUs (AMD EPYC)."]}}